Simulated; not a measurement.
{"formula": "CaIr2GaGe", "space_group": "P4/nmm", "property": "relaxed structure and formation energy", "method": {"name": "r²SCAN", "program": "our DFT code", "known_error": "On alloys and other crystals with few anions or none in our tests, it missed measured formation enthalpies by 0.05 eV per atom and volumes by 1.5% on average. Its competing phases and elements may have used any of our builds. Put on one zero, their energies agreed within 0.13 meV per atom in nine of ten, but about one magnetic run in fifty ended in another state."}, "notes": ["A learned potential took the relaxation's first steps, and DFT finished it. No distortion of lower symmetry was looked for, except any that an order of spins or orbitals brings, so the crystal may be unstable against one.", "The values with spin–orbit coupling rest on a further run, with no atom moved. All the others leave it out. In our tests on six compounds, our DFT code and VASP differed by 0.01 eV per atom on average in the coupling's effect on the formation energy.", "The hull is built from a list of measured and predicted phases of these elements, in the same method. Most of those were relaxed by a learned potential and then loosely by DFT, which in a few left the potential's cell as it was.", "In our tests the cohesive energies of 22 transition metals missed by 0.4 eV per atom on average, and a compound carries its elements' errors in proportion.", "The states at the Fermi level are averaged over about 0.1 eV.", "A label such as Ir1 counts that element's sites, in the structure's order.", "The formation energy is relative to fcc Ca, fcc Ir, α-Ga and diamond Ge.", "Our list of phases has no other structure of this formula, so none was compared."], "values": {"formation_energy_eV_per_atom": -0.732, "energy_above_hull_meV_per_atom": 0, "cohesive_energy_eV_per_atom": 5.34, "band_gap_eV": 0.0, "states_at_fermi_level_per_eV_per_atom": 0.35, "unenhanced_sommerfeld_coefficient_mJ_per_K2_per_mol_of_atoms": 0.82, "density_g_per_cm3": 10.51, "volume_Å3_per_atom": 17.92, "magnetic_order": "none", "formation_energy_with_spin_orbit_eV_per_atom": -0.709, "band_gap_with_spin_orbit_eV": 0.0, "states_at_fermi_level_with_spin_orbit_per_eV_per_atom": 0.36, "dimensions_of_bonding": 3, "is_polar": false, "nearest_neighbours_Å": {"Ir–Ge": 2.44, "Ir–Ga": 2.52, "Ca–Ir": 3.17}, "neighbours": {"Ca": "8 Ir (4 at 3.17 and 4 at 3.31 Å), 4 Ge at 3.20 Å and 4 Ga at 3.33 Å", "Ir1": "4 Ge at 2.46 Å, 4 Ir at 2.94 Å and 4 Ca at 3.31 Å", "Ir2": "1 Ge at 2.44 Å, 4 Ga at 2.52 Å and 4 Ca at 3.17 Å", "Ga": "4 Ir at 2.52 Å, 4 Ga at 2.94 Å and 4 Ca at 3.33 Å [distorted cuboctahedron]", "Ge": "5 Ir (1 at 2.44 and 4 at 2.46 Å) and 4 Ca at 3.20 Å"}, "shortest_distances_of_other_pairs_Å": {"Ge–Ge": 3.95}, "lowest_mixture_of_other_formulas": [{"formula": "CaIr2Ga2", "space_group": "P4/nmm", "share_of_atoms": 0.5, "formation_energy_eV_per_atom": -0.661, "structure_is_from": "OQMD"}, {"formula": "CaIr2Ge2", "space_group": "I4/mmm", "share_of_atoms": 0.5, "formation_energy_eV_per_atom": -0.736, "structure_is_from": "the Materials Project"}], "energy_above_that_mixture_meV_per_atom": -34}, "structure": {"origin_choice": 2, "cell": {"a": 4.162, "c": 10.345}, "sites": [["Ca", "2c", 0.25, 0.25, 0.2482], ["Ir", "2a", 0.75, 0.25, 0], ["Ir", "2c", 0.25, 0.25, 0.6369], ["Ga", "2b", 0.75, 0.25, 0.5], ["Ge", "2c", 0.25, 0.25, 0.8724]], "relaxed_in": "r²SCAN", "before_relaxation": {"source": "a calculated one from the Open Quantum Materials Database", "space_group": "P4/nmm", "origin_choice": 2, "cell": {"a": 4.193, "c": 10.445}, "sites": [["Ca", "2c", 0.25, 0.25, 0.2482], ["Ir", "2a", 0.75, 0.25, 0], ["Ir", "2c", 0.25, 0.25, 0.637], ["Ga", "2b", 0.75, 0.25, 0.5], ["Ge", "2c", 0.25, 0.25, 0.872]]}}, "notes_on_the_results": {"notes": ["The relaxed crystal is itself among the listed phases, one from OQMD.", "No lower state came from starting with parallel or opposed spins."]}, "run_times": {"relaxation_and_ground_state": ["The learned potential PET-MAD, first guess at the structure, which DFT may not use (10 atoms): 10 s on 4 vCPUs (AMD EPYC).", "Our DFT code, r²SCAN single point, 8 runs (10 atoms): from 10 s (196 k-points, light settings) to 21 s (196 k-points, spin-polarised, light settings) on 4 vCPUs (AMD EPYC), summing to 1.9 min.", "Our DFT code, r²SCAN single point, 4 runs (20 atoms, spin-polarised, light settings): from 14 s (98 k-points) to 21 s (108 k-points) on 16 vCPUs (AMD EPYC), summing to 68 s.", "Our DFT code, r²SCAN relaxation (10 atoms, 200 k-points, 5 steps): 19 s on 4 vCPUs (AMD EPYC).", "Our DFT code, r²SCAN single point with band energies (10 atoms, 256 k-points, bands at 126 k-points): 12 s on 16 vCPUs (AMD EPYC).", "Our DFT code, r²SCAN single point with density of states (10 atoms, 147 k-points, 1,176-point k-mesh for the density of states): 15 s on 4 vCPUs (AMD EPYC).", "Our DFT code, r²SCAN+SOC single point with density of states (10 atoms, 147 k-points, 1,176-point k-mesh for the density of states): 33 s on 16 vCPUs (AMD EPYC).", "Together these used 41 vCPU-minutes."]}}